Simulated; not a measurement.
{"formula": "La3SbTe2", "space_group": "C2/c", "property": "plasma frequency and Fermi velocity", "method": {"name": "r²SCAN+rVV10", "program": "The DFT code and BoltzTraP2 26.3.1", "known_error": "In our tests on 28 metals, its plasma frequencies missed the measured ones by 13% in the median and were mostly too high, most of all in the magnets Fe and FeSn, at 1.7 and 2.6 times the measured."}, "notes": ["The sums over the Fermi surface are at 300 K, without spin–orbit coupling. The plasma frequency is Drude's, unscreened. All electrons are taken to have one mean free path λ, which isn't calculated. Correlations that make electrons heavier are left out."], "caution": "Some of these results are doubtful; see the notes after them.", "structure": {"cell": {"a": 7.944, "b": 13.733, "c": 7.954, "beta": 109.42}, "sites": [["La", "4c", 0.25, 0.25, 0], ["La", "8f", 0.2424, 0.081, 0.4991], ["Sb", "4e", 0, 0.915, 0.25], ["Te", "4e", 0, 0.2517, 0.25], ["Te", "4e", 0, 0.5831, 0.25]], "relaxed_in": "r²SCAN+rVV10", "starting_structure": "a calculated one from the Alexandria database"}, "values": {"plasma_frequency_eV": 4.05, "rms_fermi_velocity_1e5_m_per_s": 6.41, "resistivity_times_mean_free_path_1e-16_ohm_m2": 19.8, "lowest_plasma_frequency_eV": 3.89, "highest_plasma_frequency_eV": 4.15, "resistivity_times_mean_free_path_along_best_axis_1e-16_ohm_m2": 19.0, "resistivity_times_mean_free_path_along_worst_axis_1e-16_ohm_m2": 21.2}, "ground_state": {"method": "r²SCAN+rVV10", "program": "dft", "energy_above_hull_meV_per_atom": 0, "magnetic_order": "none"}, "notes_on_the_results": {"notes": ["The plasma frequency is 4.15 eV along b, 4.12 at 4° from [101] and 3.89 at 4° from [10−1], with a root mean square of 4.05. On their own k-mesh, these sums have 0.52 states per eV and atom at the Fermi level.", "The resistivity times λ is 19.0 × 10⁻¹⁶ Ω m² along b, 19.3 at 2° from [101] and 21.2 at 3° from [10−1], with a harmonic mean of 19.8.", "A check of the slopes at some points suggests that the interpolation makes the plasma frequency about 4% too low."]}, "run_times": {"this_property": ["r²SCAN+rVV10 single point with band energies, 17 runs (12 atoms, 5×5×5 k-mesh): from 19 s (bands at 63 k-points) to 2.5 min (bands at 1,402 k-points) on 16 vCPUs (AMD EPYC), summing to 21 min.", "BoltzTraP2, band interpolation and Boltzmann transport, 5 runs (12 atoms, 6 bands): from 4 s (63 irreducible k-points) to 38 s (2,846 irreducible k-points) on 4 vCPUs (Intel Xeon), summing to 58 s.", "BoltzTraP2, band interpolation and Boltzmann transport (12 atoms, 6 bands, 8,412 irreducible k-points): 3.3 min on 32 vCPUs (AMD EPYC).", "Together these used 7.5 vCPU-hours."]}}